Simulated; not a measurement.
{"formula": "Sc3InP", "space_group": "Pm-3m", "property": "plasma frequency and Fermi velocity", "method": {"name": "r²SCAN", "program": "The DFT code and BoltzTraP2 26.3.1", "known_error": "In our tests on 28 metals, its plasma frequencies missed the measured ones by 13% in the median and were mostly too high, most of all in the magnets Fe and FeSn, at 1.7 and 2.6 times the measured."}, "notes": ["BoltzTraP2 interpolated the bands from 85 irreducible k-points. The sums over the Fermi surface are at 300 K, without spin–orbit coupling. The plasma frequency is Drude's, unscreened. All electrons are taken to have one mean free path λ, which isn't calculated. Correlations that make electrons heavier are left out."], "structure": {"cell": {"a": 4.882}, "sites": [["Sc", "3c", 0, 0.5, 0.5], ["In", "1a", 0, 0, 0], ["P", "1b", 0.5, 0.5, 0.5]], "relaxed_in": "r²SCAN", "starting_structure": "a calculated one from the Alexandria database"}, "values": {"plasma_frequency_eV": 2.47, "rms_fermi_velocity_1e5_m_per_s": 3.53, "resistivity_times_mean_free_path_1e-16_ohm_m2": 28.4}, "ground_state": {"method": "r²SCAN", "program": "dft", "energy_above_hull_meV_per_atom": 106, "magnetic_order": "none"}, "notes_on_the_results": {"notes": ["On their own k-mesh, these sums have 0.44 states per eV and atom at the Fermi level."]}, "run_times": {"this_property": ["r²SCAN single point with band energies, 3 runs (5 atoms, 500 k-points): from 9 s (bands at 40 k-points) to 17 s (bands at 320 k-points) on 4 vCPUs (Intel Xeon), summing to 35 s.", "BoltzTraP2, band interpolation and Boltzmann transport, 2 runs (5 atoms, 2 bands): 3 s (40 irreducible k-points) and 3 s (85 irreducible k-points) on 4 vCPUs (AMD EPYC).", "Together these used 2.7 vCPU-minutes."]}}